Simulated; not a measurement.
{"material": "amorphous SiO₂/largely crystalline HfO₂ with an oxide layer of 50% Ga and 50% Yb", "family": "dipole layers between amorphous silica and largely crystalline hafnia", "design": {"dopant": "Ga", "codopant": "Yb", "share": 50}, "added_cations_1e14_per_cm2": {"Ga": 3.63, "Yb": 3.63}, "method": "Learned potentials made this structure. NEP89 quenched the two films, and PET-MAD relaxed them, and then, with every mass set to 25 u, melted the middle of the stack at 5000 K, held it at 3200 K for 4.5 ps, cooled it to 1400 K in 9 ps and then to 100 K, and relaxed it. r²SCAN in VASP at 420 eV (PAW, Γ point, dipole correction) then relaxed it for up to 12 steps, towards 0.12 eV/Å. Atoms tagged 0 stayed where the potentials put them, and those tagged 2 moved as one body. A threshold shift is the vacuum step of a blank, which is the same stack with a layer of HfO₂, less this stack's. The learned potential is poor for open 4f shells, so it melted Lu in place of Yb, and only the DFT relaxation tells the two apart. There Yb is trivalent, with its 4f electrons held in the core, so their levels are left out of the gap. Our DFT code has no PAW file of Eu, Gd or Yb with 4f in the core, so VASP calculated these cells. The undoped ones are our DFT code's.", "check_against_measurements": "This method missed its check: for six elements, differences between mean shifts were 0.32 V off, where 0.25 was allowed and predicting no change gives 0.44. That supports a large change's direction, and not its size. The other quantities are unchecked. No measured shift was compared for Ga. No measured shift was compared for Yb.", "limits": "There is no silicon channel, gate metal or fixed charge, and the layer was put at the interface by hand. The potentials have no explicit long-range electrostatics. PET-MAD's energies favour large dipoles more than r²SCAN's do, so it probably exaggerates differences between layers. The slab's free faces can set its gap. The melt's height is fixed by an assumed volume for each oxide, which the added thickness mostly repeats.", "note": "This is one small glass. Its step scatters from glass to glass by 0.6 to 1.2 V, depending on the layer, so only the mean of many is a prediction. A state's shares are of its weight inside VASP's PAW spheres, and another division would give other shares.", "zero_of_the_shifts": "The blank only adds HfO₂ to HfO₂, which should shift nothing, yet its vacuum step lies 0.26 ± 0.05 V from that of the stack with no layer, for an unknown cause. So the zero of these shifts is unsure by about that much, and those from the blank were mostly more negative than the measured ones.", "threshold_shift_of_all_cells_V": {"mean": 0.029, "standard_error": 0.077, "cells": 128, "mean_from_the_stack_with_no_layer": 0.294}, "r2SCAN": {"vacuum_step_hafnia_less_silica_eV": -1.142, "slab_gap_eV": 4.36, "highest_filled_state_shares": {"O": 0.89, "Si": 0.0, "Hf": 0.04, "Ga": 0.01, "Yb": 0.05}, "lowest_empty_state_shares": {"O": 0.16, "Si": 0.0, "Hf": 0.79, "Ga": 0.03, "Yb": 0.01}, "threshold_shift_V": -0.147, "largest_force_left_eV_per_angstrom": 0.574, "dopants": {"Ga": {"effective_coordination_number": 3.72, "oxygen_bond_angstrom": 1.836, "share_of_its_oxygens_on_Si": 0.17, "share_of_its_oxygens_on_Hf": 0.58}, "Yb": {"effective_coordination_number": 4.73, "oxygen_bond_angstrom": 2.207, "share_of_its_oxygens_on_Si": 0.25, "share_of_its_oxygens_on_Hf": 0.75}}, "Si_O_Si_bridges": 43, "oxygens_on_one_Si": 10, "O_O_bonds": 0}, "structure_from_the_learned_potentials": {"cell_angstrom": [10.5, 10.5, 29.0], "elements": "O O O Si O Si Si Si Si O O O Si O O Si O O Si O Si O O Si O Si O Si O Si O O O O O Si O O Si O Si O O O O O O Si O O O O O O O Si O Si Si Si Si O Si O O O O O Si O O O O Hf O Hf Hf O O O O O O O O O Hf Hf O O O Hf O Hf O O O O Hf O Hf O O O Hf O Hf Hf O O O O Hf Hf Hf O Hf Hf O Hf O O O Hf Hf Hf O O O Hf O Hf O O O O O O O O Hf O O O Ga Yb Yb O O Yb O O O O O O Ga O Yb Ga Ga O O O", "tags": "10100111100101111100001100001000111111010101001000010001111010110101010022122122122221112121112222212211211121221221111211112212122111212111122211111111111111111111", "positions_angstrom": [[3.267, 5.365, 9.951], [8.64, 5.703, 7.625], [2.072, 9.757, 9.228], [5.654, 4.928, 6.815], [6.681, 10.021, 8.924], [5.33, 0.27, 8.599], [1.259, 4.181, 12.146], [3.947, 4.475, 11.144], [1.791, 4.925, 9.329], [6.353, 4.644, 8.262], [8.553, 8.902, 7.507], [0.406, 0.058, 11.796], [1.719, 0.686, 8.606], [6.027, 9.613, 14.436], [5.541, 4.813, 11.403], [9.392, 10.094, 11.535], [4.594, 0.642, 9.955], [2.918, 0.76, 11.908], [2.967, 1.622, 6.037], [2.766, 3.223, 5.726], [8.082, 9.222, 9.004], [2.188, 3.916, 8.095], [7.726, 7.9, 9.91], [1.43, 1.269, 11.487], [8.873, 7.211, 5.478], [7.969, 4.474, 8.472], [9.904, 9.843, 5.466], [2.728, 4.519, 6.679], [0.144, 4.968, 13.005], [0.227, 0.651, 6.007], [0.451, 7.987, 6.847], [4.494, 1.259, 5.543], [7.67, 3.807, 12.779], [9.074, 10.138, 9.937], [7.983, 4.204, 10.079], [3.318, 8.762, 8.936], [1.374, 1.61, 9.889], [4.082, 8.003, 13.342], [8.563, 2.838, 6.084], [1.064, 2.575, 12.367], [8.208, 5.837, 6.054], [4.842, 5.188, 16.136], [2.876, 1.287, 7.631], [5.491, 1.474, 12.281], [8.455, 3.114, 7.698], [5.592, 3.574, 5.95], [7.869, 6.08, 11.735], [9.53, 8.482, 6.293], [0.432, 0.506, 7.622], [6.58, 5.996, 6.007], [1.726, 0.815, 5.345], [1.358, 7.412, 12.171], [4.114, 5.325, 6.941], [0.811, 6.047, 8.634], [7.326, 1.817, 5.668], [7.805, 7.66, 11.518], [3.833, 8.243, 10.376], [4.274, 1.448, 11.292], [5.604, 8.175, 13.756], [1.43, 6.865, 7.382], [6.214, 6.008, 16.077], [1.761, 5.754, 6.23], [7.183, 4.652, 11.441], [0.932, 4.361, 10.553], [8.563, 4.352, 5.398], [3.875, 2.926, 10.745], [5.712, 1.647, 7.782], [4.407, 9.555, 8.009], [5.797, 2.002, 6.211], [9.16, 8.504, 11.961], [2.737, 7.598, 8.012], [9.898, 2.016, 5.703], [8.199, 3.083, 21.842], [9.673, 10.082, 23.227], [7.195, 5.045, 20.023], [9.675, 3.082, 23.227], [1.836, 8.332, 22.123], [6.925, 8.395, 19.944], [0.469, 4.83, 23.594], [2.949, 6.582, 21.839], [1.21, 1.357, 19.946], [5.67, 6.584, 21.645], [8.528, 1.333, 23.655], [3.277, 4.832, 23.653], [8.197, 6.585, 21.843], [1.601, 4.732, 20.04], [6.476, 3.207, 19.463], [5.403, 0.12, 16.111], [0.468, 8.333, 23.597], [0.823, 7.894, 17.596], [5.669, 10.082, 21.646], [5.436, 10.162, 19.612], [4.462, 8.271, 19.265], [0.609, 6.636, 19.296], [0.422, 3.081, 21.639], [5.717, 1.332, 23.602], [2.951, 3.082, 21.838], [8.528, 8.334, 23.655], [4.423, 3.081, 23.229], [3.116, 3.462, 17.825], [7.086, 1.333, 22.131], [3.276, 1.333, 23.652], [2.848, 4.65, 12.368], [1.731, 8.329, 19.991], [7.088, 4.833, 22.129], [3.787, 1.243, 16.626], [5.855, 6.59, 19.478], [2.927, 8.383, 17.918], [0.42, 10.081, 21.64], [8.491, 2.937, 18.762], [0.42, 6.583, 21.64], [8.529, 4.835, 23.654], [0.427, 9.909, 19.505], [7.084, 8.334, 22.132], [1.838, 4.831, 22.123], [4.002, 0.939, 19.428], [2.537, 1.519, 18.219], [4.255, 3.278, 16.049], [8.622, 8.36, 16.479], [4.42, 10.082, 23.23], [2.545, 6.372, 18.216], [0.211, 6.077, 15.336], [4.818, 4.848, 19.536], [8.172, 8.933, 18.32], [1.837, 1.333, 22.123], [9.673, 6.583, 23.226], [6.025, 2.964, 17.6], [5.718, 4.832, 23.599], [4.122, 9.082, 16.535], [4.421, 6.581, 23.229], [5.672, 3.081, 21.645], [8.904, 5.012, 14.192], [9.288, 10.492, 18.578], [6.731, 1.264, 20.058], [3.275, 8.332, 23.651], [6.427, 10.106, 17.801], [0.468, 1.333, 23.594], [2.548, 3.562, 15.198], [7.843, 0.76, 15.464], [9.546, 3.5, 15.378], [10.385, 3.26, 19.346], [2.948, 10.083, 21.839], [8.197, 10.083, 21.842], [5.716, 8.332, 23.604], [3.133, 4.839, 18.977], [0.895, 4.195, 16.252], [7.065, 1.744, 13.499], [6.125, 7.086, 14.84], [9.612, 8.047, 19.476], [8.457, 9.344, 14.478], [7.433, 4.963, 15.678], [6.468, 6.719, 17.557], [6.593, 8.212, 12.434], [0.687, 2.528, 17.731], [8.836, 6.992, 13.945], [0.094, 8.794, 14.611], [10.342, 7.725, 16.114], [10.322, 5.036, 18.316], [7.947, 2.637, 16.605], [0.209, 7.216, 13.527], [2.997, 7.971, 11.928], [1.839, 10.137, 18.032], [8.45, 0.307, 12.644], [5.686, 2.101, 15.12]]}, "structure_after_r2SCAN": {"cell_angstrom": [10.5, 10.5, 29.0], "elements": "O O O Si O Si Si Si Si O O O Si O O Si O O Si O Si O O Si O Si O Si O Si O O O O O Si O O Si O Si O O O O O O Si O O O O O O O Si O Si Si Si Si O Si O O O O O Si O O O O Hf O Hf Hf O O O O O O O O O Hf Hf O O O Hf O Hf O O O O Hf O Hf O O O Hf O Hf Hf O O O O Hf Hf Hf O Hf Hf O Hf O O O Hf Hf Hf O O O Hf O Hf O O O O O O O O Hf O O O Ga Yb Yb O O Yb O O O O O O Ga O Yb Ga Ga O O O", "tags": "10100111100101111100001100001000111111010101001000010001111010110101010022122122122221112121112222212211211121221221111211112212122111212111122211111111111111111111", "positions_angstrom": [[3.318, 5.409, 9.898], [8.64, 5.703, 7.625], [2.112, 9.756, 9.203], [5.654, 4.928, 6.815], [6.681, 10.021, 8.924], [5.332, 0.252, 8.551], [1.411, 4.189, 12.15], [4.053, 4.529, 11.061], [1.828, 4.95, 9.325], [6.353, 4.644, 8.262], [8.553, 8.902, 7.507], [0.611, 0.023, 11.706], [1.719, 0.686, 8.606], [6.29, 10.06, 14.203], [5.634, 4.908, 11.376], [9.602, 10.032, 11.474], [4.537, 0.607, 9.877], [3.084, 0.876, 11.917], [2.967, 1.622, 6.037], [2.766, 3.223, 5.726], [8.082, 9.222, 9.004], [2.188, 3.916, 8.095], [7.789, 7.854, 9.885], [1.571, 1.3, 11.481], [8.873, 7.211, 5.478], [7.969, 4.474, 8.472], [9.904, 9.843, 5.466], [2.728, 4.519, 6.679], [0.39, 5.032, 13.066], [0.227, 0.651, 6.007], [0.451, 7.987, 6.847], [4.494, 1.259, 5.543], [7.79, 3.797, 12.72], [9.102, 10.137, 9.917], [8.046, 4.307, 10.078], [3.368, 8.777, 8.872], [1.458, 1.641, 9.885], [4.355, 8.3, 13.27], [8.563, 2.838, 6.084], [1.167, 2.586, 12.374], [8.208, 5.837, 6.054], [5.194, 5.504, 15.898], [2.876, 1.287, 7.631], [5.736, 1.552, 12.024], [8.455, 3.114, 7.698], [5.592, 3.574, 5.95], [7.984, 6.093, 11.915], [9.53, 8.482, 6.293], [0.432, 0.506, 7.622], [6.58, 5.996, 6.007], [1.726, 0.815, 5.345], [1.623, 7.489, 12.059], [4.114, 5.325, 6.941], [0.811, 6.047, 8.634], [7.326, 1.817, 5.668], [8.011, 7.672, 11.488], [3.998, 8.314, 10.285], [4.409, 1.518, 11.182], [5.866, 8.552, 13.684], [1.43, 6.865, 7.382], [6.554, 6.344, 15.94], [1.761, 5.754, 6.23], [7.25, 4.693, 11.445], [1.01, 4.383, 10.576], [8.563, 4.352, 5.398], [4.042, 2.99, 10.614], [5.712, 1.647, 7.782], [4.427, 9.56, 7.896], [5.797, 2.002, 6.211], [9.435, 8.42, 11.792], [2.737, 7.598, 8.012], [9.898, 2.016, 5.703], [8.795, 3.553, 21.732], [10.269, 10.552, 23.116], [7.773, 5.519, 19.921], [10.27, 3.552, 23.116], [2.431, 8.802, 22.013], [7.541, 8.802, 19.838], [1.064, 5.3, 23.484], [3.544, 7.052, 21.728], [1.774, 1.844, 19.845], [6.265, 7.054, 21.535], [9.123, 1.803, 23.545], [3.872, 5.302, 23.543], [8.793, 7.055, 21.732], [2.194, 5.165, 19.938], [7.06, 3.672, 19.333], [5.915, 0.485, 16.048], [1.064, 8.803, 23.487], [1.47, 8.282, 17.502], [6.264, 10.552, 21.535], [5.975, 10.648, 19.535], [5.057, 8.787, 19.219], [1.239, 7.096, 19.205], [1.018, 3.551, 21.528], [6.313, 1.802, 23.492], [3.547, 3.552, 21.728], [9.124, 8.804, 23.545], [5.018, 3.551, 23.118], [3.678, 3.864, 17.707], [7.682, 1.803, 22.02], [3.871, 1.803, 23.542], [2.999, 4.631, 12.316], [2.311, 8.823, 19.908], [7.683, 5.303, 22.018], [4.332, 1.598, 16.628], [6.404, 7.016, 19.388], [3.506, 8.842, 17.89], [1.015, 10.551, 21.529], [9.092, 3.409, 18.712], [1.016, 7.053, 21.53], [9.125, 5.305, 23.544], [0.988, 10.381, 19.428], [7.68, 8.804, 22.022], [2.434, 5.3, 22.013], [4.536, 1.416, 19.389], [3.083, 1.951, 18.148], [4.69, 3.574, 15.879], [9.176, 8.63, 16.529], [5.015, 10.552, 23.119], [3.223, 6.87, 18.292], [1.087, 6.562, 15.275], [5.434, 5.22, 19.412], [8.758, 9.438, 18.273], [2.432, 1.803, 22.012], [10.269, 7.053, 23.116], [6.681, 3.25, 17.456], [6.313, 5.302, 23.489], [4.688, 9.457, 16.47], [5.016, 7.051, 23.119], [6.268, 3.551, 21.534], [8.994, 5.117, 13.939], [9.878, 11.01, 18.437], [7.306, 1.736, 19.955], [3.871, 8.802, 23.541], [6.976, 10.518, 17.762], [1.064, 1.803, 23.484], [2.952, 3.713, 15.097], [8.131, 0.873, 15.461], [9.859, 3.83, 15.279], [10.989, 3.741, 19.248], [3.543, 10.552, 21.729], [8.792, 10.553, 21.732], [6.312, 8.802, 23.494], [3.734, 5.232, 18.862], [1.291, 4.54, 16.016], [7.25, 1.665, 13.356], [6.509, 7.598, 14.848], [10.254, 8.576, 19.358], [8.762, 9.374, 14.482], [7.727, 5.32, 15.454], [6.792, 6.98, 17.438], [6.886, 8.385, 12.399], [1.21, 2.97, 17.616], [9.276, 7.077, 13.995], [0.397, 9.089, 14.442], [10.94, 8.124, 16.057], [10.937, 5.517, 18.21], [8.616, 2.707, 16.651], [0.648, 7.323, 13.574], [3.212, 8.205, 11.888], [2.387, 10.577, 17.964], [8.71, 0.229, 12.636], [5.993, 2.329, 14.907]]}, "run_times": ["melt and quench of 2 cells with the learned potential PET-MAD, 64 runs (164 atoms): 2,583 to 5,877 s each on 4 vCPUs (AMD EPYC, Intel Xeon).", "r²SCAN relaxation in VASP, 128 runs (164 atoms): 961 to 6,635 s each on 16 vCPUs (AMD EPYC, Intel Xeon).", "HSE06 single point in VASP, 4 runs (164 atoms): 1,147 to 1,885 s each on 16 vCPUs (AMD EPYC, Intel Xeon)."]}